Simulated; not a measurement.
{"reaction": "GaEt3(AsH3) → GaEt3 + AsH3", "what": "Loss of AsH3 from (arsine)triethylgallium as a neutral molecule, in the gas", "ligands": {"Et": "ethyl", "AsH3": "arsine"}, "about": "Each species is calculated as one uncharged molecule in vacuum, in its lowest form found, whatever its form in a real solid, liquid or vapour. Molecules are chosen to fill series, and some have never been made.", "series": ["Loss of L from GaEt3L as a neutral molecule, in the gas", "Loss of AsH3 from Ga(AsH3)Z3 as a neutral molecule, in the gas"], "method": {"program": "The DFT code, in Gaussian basis sets, with all electrons and scalar relativity (X2C).", "structures": "Shapes, conformers and spins were searched with the learned potential OrbMol-v2. The lowest few of each spin were then relaxed in PBE0-D3(BJ), which also gave the harmonic vibrations. That used x2c-TZVPPall on C and H, and the energies' basis on other atoms.", "energies": "Single points on those structures, each with a search for lower electronic states, in x2c-TZVPPall (quadruple zeta from K on) with added diffuse functions, and with no counterpoise correction. Open shells are unrestricted, and so is a singlet where that lowers it. Each species has the spin that is lowest in ωB97M-V, which is the main method. ωB97M(2) is a double hybrid.", "CCSD(T)": "On restricted Hartree–Fock orbitals, in x2c-TZVPPall, plus MP2's change on going to x2c-QZVPPall with added diffuse functions. Hf to Hg instead have cc-pwCVTZ-PP and cc-pwCVQZ-PP, with core potentials. The valence is correlated, with any shells just under it, and the rest is frozen. It isn't extrapolated to a complete basis.", "thermal_terms": "An ideal gas at 1 bar, of rigid rotors with PBE0-D3(BJ)'s unscaled harmonic vibrations. The entropy of modes under about 100 cm⁻¹ is damped by Grimme's formula. Only one conformer counts, so entropies and free energies of floppy molecules are rough. All the methods share these terms, and the spin–orbit shift.", "charges_and_bond_orders": "Intrinsic charges and spin populations come from the DFT code's own form of intrinsic atomic orbitals, and bond orders are Wiberg–Mayer indices in similar orbitals.", "spin_orbit_coupling": "Only degenerate radicals' first-order lowering is counted, from their PBE0 orbitals, or for a free atom from the DFT code's built-in PBE atom."}, "check_against_measurements": "On 25 measured binding enthalpies of neutral ligands (mostly CO on transition metals, and amines and ethers on group 13), ωB97M-V is off by a mean of 13 kJ/mol (12%), and misses the marks that were set beforehand. Its changes between like molecules are 52% off, and 23 of the 27 clear ones have the right sign. The other methods' mean errors are PBE0-D3(BJ) 14% (a miss), r²SCAN-D4 17% (a miss), ωB97M(2) 27% (a miss), CCSD(T) 9.9% on 18. CCSD(T)'s leaves out 2 cases with a free Cu atom or opposed spins, withheld by a rule made after this check showed that such values can be far off.", "check_of_the_search": "Of 139 random reactions that were searched again, with 2.5 times the effort and other random starts, 0 of 263 species and 2 of 32 saddles came out over 4 kJ/mol lower. The largest fall in a barrier was 41 kJ/mol (13%). The reaction enthalpies moved by a mean of 0.1 kJ/mol (0.04%). That leaves out 1 whose repeat hadn't ended.", "products_less_reactants": {"enthalpy_at_298_K_kJ_per_mol": {"ωB97M-V": 26.3, "PBE0-D3(BJ)": 30.3, "r²SCAN-D4": 27.0, "ωB97M(2)": 28.1, "CCSD(T)": 28.6}, "agreement": "The 5 values agree on its sign. They span 4 kJ/mol, or 15% of ωB97M-V's.", "its_parts_kJ_per_mol": {"ωB97M-V electronic energy": 32.5, "spin–orbit shift": 0.0, "PBE0-D3(BJ) zero-point energy": -5.6, "heating to 298 K": -0.6}, "PBE0-D3(BJ)_entropy_at_298_K_J_per_mol_K": 137, "ωB97M-V_Gibbs_energy_at_1_bar_kJ_per_mol": {"298 K": -14, "500 K": -44, "700 K": -73}, "D3(BJ)_dispersion's_part_of_PBE0's_value_kJ_per_mol": 17.5}, "the_broken_bond_in_PBE0-D3(BJ)": {"ligand": "AsH3", "distances_Å": {"Ga–As": 2.793}, "bond_order": 0.39, "relaxed_force_constant_N_per_m": 22, "ligand's_intrinsic_charge_e": 0.23, "ligand's_Bader_charge_e": 0.09, "electronic_energy_to_part_the_unrelaxed_fragments_kJ_per_mol": 45, "their_relaxation_afterwards_kJ_per_mol": {"the rest": -6, "the ligand": -2}}, "ceilings_on_the_rate": {"method": "A rough ceiling, as no path was searched: the equilibrium constant, times the rate at which the two products would rejoin if every collision of hard spheres 5 Å across did so, and at most kT/h. A barrier to rejoining, a change of spin or the need to line up makes the real rate lower, perhaps by powers of ten. It's the forward rate alone, in the high-pressure limit, so a small molecule at a reactor's pressure can be far slower, and a surface far faster. The rates aren't checked against measurements, and an error of 10 kJ/mol changes one 8-fold at 300 °C. The methods share their entropies, whose error can be tenfold too, and isn't in the spread.", "200 °C": "In every method it's at the cap that kT/h sets, 10^13.0 per s, so the energies don't limit it.", "300 °C": "In every method it's at the cap that kT/h sets, 10^13.1 per s, so the energies don't limit it.", "400 °C": "In every method it's at the cap that kT/h sets, 10^13.1 per s, so the energies don't limit it."}, "species": [{"species": "GaEt3(AsH3)", "name": "(arsine)triethylgallium", "formula": "C6H18AsGa", "spin": "singlet", "starts_relaxed": {"by the learned potential": 48, "by DFT, until clearly higher": 4}, "in_PBE0-D3(BJ)": {"bonds_to_the_centre": [{"ligand": "Et", "count": 3, "distances_Å": {"Ga–C": 1.986}, "bond_order": 0.85, "relaxed_force_constant_N_per_m": 207, "ligand's_intrinsic_charge_e": -0.31}, {"ligand": "AsH3", "count": 1, "distances_Å": {"Ga–As": 2.793}, "bond_order": 0.39, "relaxed_force_constant_N_per_m": 22, "ligand's_intrinsic_charge_e": 0.23}], "angles_degrees": {"As–Ga–C": [95], "C–Ga–C": [119]}, "centre's_charge_e": {"intrinsic": 0.7, "Bader": 1.25}, "dipole_moment_D": 1.85, "highest_filled_level_eV": -6.55, "orbital_gap_eV": 5.94, "zero_point_energy_kJ_per_mol": 570.6, "entropy_at_298_K_J_per_mol_K": 528, "strongest_harmonic_infrared_bands_[cm⁻¹,km/mol]": [[2236, 89], [2257, 104], [3020, 151], [3077, 173], [3101, 118]], "atoms_Å": "Ga 0.000 0.000 0.000; C 1.616 0.950 -2.288; C 0.495 1.373 -1.347; H 2.541 0.728 -1.745; H 1.861 1.720 -3.027; H 1.356 0.043 -2.839; H 0.754 2.304 -0.833; H -0.409 1.602 -1.923; C 0.123 -2.871 0.712; C 0.153 -1.921 -0.479; H -0.800 -2.763 1.288; H 0.200 -3.922 0.416; H 0.947 -2.677 1.407; H 1.064 -2.070 -1.066; H -0.673 -2.151 -1.161; C -0.807 1.945 2.081; C -1.076 0.530 1.583; H 0.235 2.076 2.389; H -1.426 2.214 2.943; H -0.996 2.688 1.302; H -0.916 -0.197 2.385; H -2.132 0.427 1.305; As 2.445 0.112 1.346; H 2.575 -0.301 2.791; H 3.654 -0.658 0.875; H 3.175 1.422 1.513"}}, {"species": "GaEt3", "name": "triethylgallium (TEGa)", "formula": "C6H15Ga", "spin": "singlet", "starts_relaxed": {"by the learned potential": 32, "by DFT, until clearly higher": 3}, "in_PBE0-D3(BJ)": {"bonds_to_the_centre": [{"ligand": "Et", "count": 3, "distances_Å": {"Ga–C": 1.974}, "bond_order": 0.86, "relaxed_force_constant_N_per_m": 217, "ligand's_intrinsic_charge_e": -0.29}], "angles_degrees": {"C–Ga–C": [120]}, "centre's_charge_e": {"intrinsic": 0.88, "Bader": 1.28}, "dipole_moment_D": 0.02, "highest_filled_level_eV": -6.82, "orbital_gap_eV": 6.27, "zero_point_energy_kJ_per_mol": 507.6, "entropy_at_298_K_J_per_mol_K": 442, "strongest_harmonic_infrared_bands_[cm⁻¹,km/mol]": [[552, 59], [561, 51], [3028, 222], [3091, 105], [3107, 108]], "atoms_Å": "Ga 0.000 0.000 0.000; C 2.707 -1.187 0.289; C 1.537 -1.037 -0.676; H 3.120 -0.216 0.574; H 2.404 -1.682 1.215; H 3.526 -1.773 -0.138; H 1.160 -2.021 -0.981; H 1.864 -0.566 -1.610; C -1.190 1.542 2.240; C 0.019 0.703 1.844; H -1.132 1.892 3.275; H -2.121 0.979 2.142; H -1.291 2.427 1.607; H 0.126 -0.157 2.516; H 0.945 1.273 1.975; C -1.428 -0.180 -2.598; C -1.562 0.319 -1.164; H -1.241 -1.256 -2.635; H -2.328 0.012 -3.190; H -0.595 0.302 -3.115; H -2.427 -0.145 -0.675; H -1.778 1.393 -1.146"}}, {"species": "AsH3", "name": "arsine", "formula": "H3As", "smiles": "[AsH3]", "spin": "singlet"}], "run_times": ["search over shapes, conformers and spins, with the learned potential OrbMol-v2, 3 runs (4 to 26 atoms): 18 to 323 s each on 4 vCPUs (AMD EPYC).", "PBE0-D3(BJ) relaxations and vibrations, in the DFT code (26 atoms): 306 s on 16 vCPUs (AMD EPYC).", "single points in four functionals, with PBE0's charges and bond orders, in the DFT code (26 atoms): 93 s on 16 vCPUs (AMD EPYC).", "PBE0-D3(BJ) relaxations and vibrations, in the DFT code (22 atoms): 119 s on 8 vCPUs (AMD EPYC).", "single points in four functionals, with PBE0's charges and bond orders, in the DFT code (22 atoms): 74 s on 8 vCPUs (AMD EPYC).", "PBE0-D3(BJ) relaxations and vibrations, in the DFT code (4 atoms): 25 s on 4 vCPUs (AMD EPYC).", "single points in four functionals, with PBE0's charges and bond orders, in the DFT code (4 atoms): 11 s on 4 vCPUs (AMD EPYC).", "CCSD(T) in a triple-zeta basis, and MP2 in a quadruple-zeta one, in the DFT code (26 atoms): 28 s on one H200.", "CCSD(T) in a triple-zeta basis, and MP2 in a quadruple-zeta one, in the DFT code (22 atoms): 157 s on 32 vCPUs (AMD EPYC).", "CCSD(T) in a triple-zeta basis, and MP2 in a quadruple-zeta one, in the DFT code (4 atoms): 5 s on 4 vCPUs (AMD EPYC).", "PBE0-D3(BJ) single points of the two unrelaxed fragments, in the DFT code (22 atoms): 11 s on 8 vCPUs (AMD EPYC)."]}